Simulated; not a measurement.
{"formula": "RbBiCr4O14", "space_group": "P2_1/c", "property": "point defect", "of": {"defect": "Rb vacancy"}, "method": {"name": "r²SCAN supercell at one k-point, searched from several starting structures in PBEsol, corrected for its size, and set against HSE06's band edges", "program": "VASP 6.6.1, with our DFT code for the band edges and the permittivity, and pydefect 0.10.1 for the correction"}, "notes": ["Charges from +1 to −1 were calculated, in a supercell of 160 atoms whose images lie 12.0 Å apart. There, at one mean-value k-point, away from Γ, VASP relaxed eight defect structures with PBEsol, and then, with r²SCAN, the best at each charge that the defect held. A relaxation stops, often at its first step in the second functional, once it is predicted to gain under 4 meV more in the first or 8 meV in the second, and that gain is counted. One that runs out of steps may have up to 50 meV left. The size correction (after Kumagai and Oba) uses a static permittivity of 8 to 22 by axis.", "Only the nearest neighbours are listed, so longer bonds may be left out. In such a compound of Bi and Cr, HSE06's gap may be too wide as well as too narrow, and the levels' depths err with it. The edges' error also passes into the formation energies of charged states, and of those with a shallow or localised carrier."], "caution": "Some of these results are doubtful; see the notes after them.", "values": {"host_band_gap_eV": 3.42, "stable_charges": [1, -1], "further_charges_may_be_stable": true, "transition_levels": [{"charges": "+1/-1", "above_valence_band_eV": 0.86, "below_conduction_band_eV": 2.57}], "formation_energy_with_fermi_level_at_valence_band_top_eV": {"+1": 0.85, "-1": 2.56}, "formation_energy_with_fermi_level_in_mid_gap_eV": 0.85, "growth_for_these_energies": {"chemical_potentials_from_elements_at_0_K_eV": {"Rb": -4.6}, "in_equilibrium_with": ["solid Bi₂Cr₄O₁₅", "solid RbCr₃O₈ from the Materials Project", "solid RbBiCr₂O₈ from the Materials Project"]}}, "structure": {"cell": {"a": 8.88, "b": 17.04, "c": 8.3, "beta": 91.71}, "sites": [["Rb", "4e", -0.0029, 0.1234, 0.2639], ["Bi", "4e", 0.4913, 0.1245, 0.2911], ["Cr", "4e", 0.2341, 0.0518, 0.6315], ["Cr", "4e", 0.2695, 0.7033, 0.8377], ["Cr", "4e", 0.2846, 0.1845, 0.9159], ["Cr", "4e", 0.2984, 0.5589, 0.5871], ["O", "4e", 0.0566, 0.0476, 0.6387], ["O", "4e", 0.1267, 0.7066, 0.9466], ["O", "4e", 0.126, 0.2217, 0.8736], ["O", "4e", 0.1637, 0.5176, 0.4907], ["O", "4e", 0.2243, 0.6444, 0.6706], ["O", "4e", 0.2794, 0.1, 0.4705], ["O", "4e", 0.3035, 0.5369, 0.1335], ["O", "4e", 0.2933, 0.1607, 0.1086], ["O", "4e", 0.308, 0.7071, 0.2755], ["O", "4e", 0.3096, 0.1007, 0.7994], ["O", "4e", 0.3663, 0.5016, 0.7269], ["O", "4e", 0.4099, 0.6643, 0.9348], ["O", "4e", 0.4172, 0.2449, 0.8711], ["O", "4e", 0.4299, 0.5839, 0.4642]], "relaxed_in": "r²SCAN", "starting_structure": "a measured one from the Crystallography Open Database"}, "ground_state": {"method": "r²SCAN", "program": "our DFT code", "energy_above_hull_meV_per_atom": 1, "magnetic_order": "none"}, "notes_on_the_results": {"notes": ["Aligned by the mean electrostatic potential, HSE06's valence-band top lies 0.57 eV below r²SCAN's, and its conduction-band bottom 0.41 eV above r²SCAN's, whose gap is 2.44 eV with the supercell's settings. These values leave out spin–orbit coupling, which narrows the ground state's gap by 0.06 eV. Unless it is said below, a deep level stays put while those edges move, so its depth changes by that edge's shift.", "The level (+1/−1) takes more than one electron at once, but there the charge 0 lies 0.05 eV higher with its hole self-trapped (and its self-interaction taken out), so near that a negative U isn't shown.", "At a charge of −1, its 11 nearest O (at first 3.01 to 3.65 Å away) move about 0.1 Å outwards. At a charge of +1, one O atom nearby moves 2.1 Å, and then has 1 O at 1.41 Å.", "By these energies the crystal can't form from O₂ at 1000 K and 1 bar (−1.10 eV for O), so the growth that needs the least of that gas is taken, whether or not it is the best.", "The following capture's numbers are only for information, and aren't settled, since one of its two states is never stable. At a charge of 0 the defect can capture an electron from the conduction-band bottom, which frees 2.62 eV. The atoms then move, by 5.1 amu^½ Å in mass-weighted distance, and give 0.85 eV to phonons, so the emission peaks at 1.77 eV. Of that relaxation, 0.23 eV is the correction for the cell's size, mostly for the ions' polarisation beyond it. The motion and its forces are only those within the cell. By the forces that set off that motion, the phonons' mean energy is 65 meV, and so the Huang–Rhys factor is 13. That makes the band 0.56 eV wide at half its height in the cold, and 0.60 eV at 300 K. The two states' parabolas cross 0.91 eV up, which is the classical barrier to capture without light. Any error in HSE06's gap passes into these energies. This capture is at the level (0/−1), 0.81 eV above the valence-band top and 2.62 eV below the conduction-band bottom. That isn't among the levels above, since the state at a charge of 0 misses being stable by 0.05 eV where it comes nearest. In that state the hole traps itself. 44% of its orbital is on one O, with 51% in all on two more O nearby. The first O's bond to Cr, of 1.58 Å, lengthens by 0.04 Å, and its bond to Rb, of 2.99 Å, lengthens by 0.15 Å.", "With the Fermi level at the valence-band top, Bi on Rb's site and a distant vacancy of Bi together cost 2.9 eV less, so there this vacancy may turn into such a pair.", "With the Fermi level at the valence-band top, the formation energy is 1.76 eV at a charge of 0. By these runs that charge is never stable.", "With the Fermi level less than 0.86 eV below the conduction-band bottom its energy is below zero, so it would form until it had pushed the Fermi level back.", "The remaining notes are on the crystal's structure and ground state.", "Without spin–orbit coupling, a wide gap in r²SCAN of an oxide of Bi is typically within about 10% of the measured edge of absorption."], "on_the_method": {"known_error": "This sort of defect wasn't checked systematically, but donors' levels deeper than 0.1 eV were 0.4 eV from measured ones on average, and anion vacancies' 0.6 eV; formation energies were 0.5 eV off for Schottky and Frenkel pairs, nearly all in halides, and a like calculation of neutral oxygen vacancies was 0.8 eV off."}}, "run_times": {"this_property": ["Our DFT code, r²SCAN single point (80 atoms, 8 k-points): 13 s on 16 vCPUs (AMD EPYC).", "Our DFT code, HSE06 single point with band energies (80 atoms, 4 k-points, bands at 3 k-points): 6.7 min on 32 vCPUs (AMD EPYC).", "Our DFT code, r²SCAN single point with band energies (80 atoms, 16 k-points, bands at 4 k-points): 65 s on 16 vCPUs (Intel Xeon).", "Our DFT code, r²SCAN DFPT Γ-point phonons, permittivity and Born charges with their ground state (80 atoms, 18 k-points, further k-points of its own for the field's response): 21 min on 16 vCPUs (AMD EPYC).", "pydefect, finite-size charge corrections, 16 runs: 2 to 6 s each on 4 vCPUs (AMD EPYC), summing to 54 s.", "Its runs, timed or not, include those on the perfect crystal, and any on an element, but not those behind its hull of competing phases."]}}